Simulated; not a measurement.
{"formula": "HfZr3O8", "space_group": "I-42m", "property": "quasiparticle band gap", "method": {"name": "G₀W₀ from r²SCAN, without phonons or spin–orbit coupling, but for the values that name the coupling", "program": "dft", "known_error": "In our tests on 47 oxides of early transition metals, G₀W₀ from r²SCAN was nearly always too wide: by 0.3 eV on average against ten band gaps, and by 1.2 against 37 edges of absorption. With Ti, V or Cr that is probably partly because our basis is incomplete."}, "notes": ["For the gap with spin–orbit coupling, each band edge is moved as the coupling moves it in r²SCAN.", "Excitons absorb light below this gap: by some tens of meV in a covalent semiconductor, by up to several tenths of an eV in an oxide, and by 1 to 4 eV where molecular ions or separate groups, such as NO₂⁻ or VO₄³⁻, hold them.", "The DFT code gives the quasiparticle levels, and our own scripts extrapolate them in plane waves and k-points and interpolate them onto a denser mesh of k-points.", "Coordinates of k are in the reciprocal axes of the conventional cell."], "caution": "Some of these results are doubtful; see the notes after them.", "values": {"band_gap_eV": 6.23, "gap_type": "indirect, but nearly direct", "valence_top_at": "zone-boundary point k = (0, 0, 1)", "conduction_bottom_at": "Γ", "least_direct_gap_eV": 6.27, "least_direct_gap_at": "Γ", "numerical_error_eV": 0.09, "quasiparticle_weight_at_valence_top": 0.77, "quasiparticle_weight_at_conduction_bottom": 0.82, "gap_between_the_same_states_in_r²SCAN_eV": 4.74, "gap_between_the_same_states_with_bare_exchange_eV": 15.5, "band_gap_with_spin_orbit_eV": 6.23, "least_direct_gap_with_spin_orbit_eV": 6.27}, "structure": {"cell": {"a": 5.084, "c": 10.444}, "sites": [["Hf", "2a", 0, 0, 0], ["Zr", "2b", 0, 0, 0.5], ["Zr", "4d", 0, 0.5, 0.25], ["O", "8i", 0.2487, 0.2487, 0.098], ["O", "8i", 0.2501, 0.2501, 0.8487]], "relaxed_in": "r²SCAN", "starting_structure": "an ordered model of a disordered alloy, made by putting other elements into a structure from the Materials Project or the Crystallography Open Database and relaxing it with the learned potential PET-OMat"}, "ground_state": {"method": "r²SCAN", "program": "dft", "energy_above_hull_meV_per_atom": 32, "band_gap_eV": 4.72, "band_gap_with_spin_orbit_eV": 4.72, "magnetic_order": "none"}, "notes_on_the_results": {"notes": ["Other k-points, in another valley or along a flat band, lie so near an edge in energy that whether the gap is direct is too close to tell. Taken at face value, the valence band is about as high at a point near k = (0.47, 0, 0) as at the zone-boundary point k = (0, 0, 1).", "In r²SCAN the valence-band top is at a point near k = (0.47, 0, 0), where G₀W₀'s band is too near its own top to tell which is higher.", "On 32 k-points, with the screening and the empty bands cut off at 100 eV, G₀W₀'s gap is an unconverged 5.85 eV. Extrapolating the mesh, from 16 and 32 points, changes that by −0.01 eV. Extrapolating the basis, by runs with harder PAW files and cutoffs of up to 260 eV on a coarser mesh, and by a remainder that is fitted to higher cutoffs in small cells, changes it by +0.39 eV. The numerical error is about ±0.09 eV, mostly from the basis.", "Spin–orbit coupling changes r²SCAN's gap by under 0.02 eV."]}, "run_times": {"this_property": ["G₀W₀@r²SCAN quasiparticle energies with their ground state, 6 runs (12 atoms): from 10 s (2×2×2 k-mesh, 362 bands, 100 eV screening cutoff) to 79 s (2×2×2 k-mesh, 1,340 bands, 260 eV screening cutoff) on 4 vCPUs (AMD EPYC), summing to 3.1 min.", "r²SCAN single point with band energies, 2 runs (12 atoms, 75 k-points): 8 s (bands at 5 k-points) and 8 s (bands at 2 k-points) on 4 vCPUs.", "r²SCAN+SOC single point with band energies (12 atoms, 75 k-points, with a search for the band edges over many further k-points): 9 s on 16 vCPUs (AMD EPYC).", "Together these used 16 vCPU-minutes."]}}